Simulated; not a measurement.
{"formula": "VS3", "space_group": "P2_1/m", "property": "relaxed structure and formation energy", "method": {"name": "r²SCAN+rVV10", "program": "dft", "known_error": "On layered crystals in our tests, it missed measured formation enthalpies by 0.08 eV per atom and volumes by 1.9% on average. Its competing phases and elements may have used any of our builds. Put on one zero, their energies agreed within 0.13 meV per atom in nine of ten, but about one magnetic run in fifty ended in another state."}, "notes": ["The hull is built from a list of measured and predicted phases of these elements, in the same method. Most of those were relaxed by a learned potential and then loosely by DFT, which in a few left the potential's cell as it was.", "In our tests the cohesive energies of 22 transition metals missed by 0.4 eV per atom on average, and a compound carries its elements' errors in proportion.", "The states at the Fermi level are averaged over about 0.1 eV.", "A label such as V1 counts that element's sites, in the structure's order.", "The formation energy is relative to bcc V and orthorhombic S₈.", "Without a U, r²SCAN+rVV10 can turn an insulating sulfide or selenide with moments into a metal, as r²SCAN did GaV₄S₈ in our tests, though most such metals had no gap in HSE06 either."], "caution": "Some of these results are doubtful; see the notes after them.", "structure": {"cell": {"a": 9.308, "b": 3.217, "c": 14.478, "beta": 108.67}, "sites": [["V", "2e", 0.1438, 0.25, 0.1162], ["V", "2e", 0.1802, 0.25, 0.7912], ["V", "2e", 0.8003, 0.25, 0.4621], ["S", "2e", 0.0211, 0.25, 0.2455], ["S", "2e", 0.056, 0.25, 0.5909], ["S", "2e", 0.0552, 0.25, 0.9342], ["S", "2e", 0.2559, 0.25, 0.4303], ["S", "2e", 0.4014, 0.25, 0.5701], ["S", "2e", 0.6775, 0.25, 0.0978], ["S", "2e", 0.6753, 0.25, 0.9053], ["S", "2e", 0.6916, 0.25, 0.2796], ["S", "2e", 0.7028, 0.25, 0.7705]], "relaxed_in": "r²SCAN+rVV10", "before_relaxation": {"source": "a guess, made by putting other elements into another crystal's structure, and relaxing or resizing it with learned potentials", "space_group": "P2_1/m", "cell": {"a": 9.66, "b": 3.196, "c": 14.887, "beta": 108.55}, "sites": [["V", "2e", 0.1286, 0.25, 0.1153], ["V", "2e", 0.1874, 0.25, 0.7937], ["V", "2e", 0.8077, 0.25, 0.4595], ["S", "2e", 0.0104, 0.25, 0.2424], ["S", "2e", 0.0501, 0.25, 0.5882], ["S", "2e", 0.0606, 0.25, 0.9392], ["S", "2e", 0.2508, 0.25, 0.4361], ["S", "2e", 0.3879, 0.25, 0.5708], ["S", "2e", 0.6811, 0.25, 0.0982], ["S", "2e", 0.6918, 0.25, 0.8999], ["S", "2e", 0.6978, 0.25, 0.2824], ["S", "2e", 0.7266, 0.25, 0.7732]]}}, "values": {"formation_energy_eV_per_atom": -0.724, "energy_above_hull_meV_per_atom": 88, "cohesive_energy_eV_per_atom": 4.27, "band_gap_eV": 0.0, "states_at_fermi_level_per_eV_per_atom": 0.26, "unenhanced_sommerfeld_coefficient_mJ_per_K2_per_mol_of_atoms": 0.62, "density_g_per_cm3": 3.57, "volume_Å3_per_atom": 17.11, "magnetic_order": "ferrimagnetic", "kind_of_order_is_decided_in_this_method": false, "net_moment_μB_per_formula_unit": 0.11, "dimensions_of_bonding": 2, "is_polar": false, "nearest_neighbours_Å": {"S–S": 2.04, "V–S": 2.36}, "neighbours": {"V1 and V3": "8 S at 2.37 to 2.51 Å", "V2": "8 S at 2.36 to 2.76 Å", "S1": "3 V (2 at 2.40 and 1 at 2.48 Å)", "S2 and S3": "4 V at 2.37 to 2.76 Å", "S4, S5 and S9": "1 S at 2.04 to 2.05 Å and 2 V at 2.40 to 2.41 Å", "S6": "2 V at 2.36 Å and 2 S at 2.59 and 2.78 Å", "S7": "2 S at 2.05 and 2.78 Å and 2 V at 2.42 Å", "S8": "3 V (2 at 2.42 and 1 at 2.51 Å) and 1 S at 2.59 Å"}, "shortest_distances_of_other_pairs_Å": {"V–V": 3.22}, "lowest_mixture_of_other_formulas": [{"formula": "VS4", "space_group": "C2/c", "share_of_atoms": 0.729, "formation_energy_eV_per_atom": -0.661, "structure_is_from": "the Materials Project"}, {"formula": "V5S8", "space_group": "C2/m", "share_of_atoms": 0.271, "formation_energy_eV_per_atom": -1.218, "structure_is_from": "the Materials Project"}], "energy_above_that_mixture_meV_per_atom": 88}, "notes_on_the_results": {"notes": ["DFT reaches this structure both by itself and after a learned potential has taken the relaxation's first steps. No distortion of lower symmetry was looked for, except any that an order of spins or orbitals brings, so the crystal may be unstable against one.", "Another order lies about as low in the rougher runs, and the net moment is small, so the kind of order isn't decided.", "Through their 8 S, V1 and V3 each share faces with 2 V, edges with 4 V, and a corner with 1 V. Through its 8 S, V2 shares faces with 2 V, edges with 4 V, and corners with 2 V.", "The strongest bonds, judged by their lengths, form layers, and the shortest contact between those is S–S at 3.33 Å.", "Another structure of this formula, one built by analogy with a form of NbS₃, in space group P2_1/m too but with its atoms arranged differently, lies 64 meV per atom below the crystal. That structure has a formation energy of −0.789 eV per atom and 17.9 Å³ per atom, and is listed with 16 atoms in its primitive cell. On its own mesh of k-points, that structure's gap is 0.5 eV in r²SCAN+rVV10 (a full calculation may find another magnetic order, and a gap that differs by about 1 eV).", "DFT often gives a metal weak moments that the real one lacks, so this one's may not be real.", "In its magnetic order, a distortion shifts atoms by up to 0.01 Å, which is averaged out in the structure that is given."]}, "run_times": {"relaxation_and_ground_state": ["The learned potential PET-OMat, first guess at the structure, which DFT may not use (24 atoms): 11 s on 4 vCPUs (AMD EPYC).", "r²SCAN+rVV10 single point, 27 runs: from 10 s (24 atoms, 120 k-points, light settings) to 1.9 min (48 atoms, 60 k-points, spin-polarised, light settings) on 16 vCPUs (AMD EPYC), summing to 16 min.", "r²SCAN+rVV10 relaxation, 22 runs: from 28 s (24 atoms, 240 k-points, 4 steps) to 8.8 min (48 atoms, 120 k-points, spin-polarised, 6 steps) on 16 vCPUs (AMD EPYC), summing to 47 min.", "r²SCAN+rVV10 single point (48 atoms, 60 k-points, spin-polarised, light settings): 2.1 min on 16 vCPUs (AMD EPYC).", "r²SCAN+rVV10 single point with band energies (48 atoms, 120 k-points, bands at 186 k-points, spin-polarised): 5.5 min on 16 vCPUs (AMD EPYC).", "Together these used 19 vCPU-hours."]}}